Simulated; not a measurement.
{"reaction": "[Ru(H₂O)₆]³⁺ + C₇H₃NO₄²⁻ ⇌ [Ru(C₇H₃NO₄)(H₂O)₃]⁺ + 3 H₂O", "what": "Binding of C₇H₃NO₄²⁻, to give Ru(III) with 1 × dipicolinate, at a net charge of +1", "ligand": {"name": "dipicolinate", "as_a_neutral_molecule": "C₇H₅NO₄", "SMILES_without_its_movable_protons,_and_with_its_donors_numbered": "[n:1]1c(C([O-:4])=[O:5])cccc1C([O-:2])=[O:3]"}, "about": "An equilibrium in water at 25 °C and infinite dilution, of the sort that decides what wet etches, cleans and polishes dissolve and keep in solution. A complex here has one central atom, and is given in its lowest form found, with whatever number of bound waters that has. Ions and ligands are crossed to fill series, so many of these species would really precipitate, polymerise or react further, or form too slowly to be seen, and none of that is considered.", "series": ["Binding of C₇H₃NO₄²⁻, to give M(III) with 1 × dipicolinate, at a net charge of +1", "Binding of L, with a charge of −2, to give Ru(III) with 1 × L, at a net charge of +1", "Binding of C₇H₃NO₄²⁻, to give Ru(III) with n × dipicolinate, at a net charge of +3 − 2n"], "method": {"solvent": "There are two models of the water, both inside a continuum. The fuller one gives each solute 12 explicit outer waters, beyond any that are bound to its centre. The other has no outer waters. The continuum has no hydrogen bonds, and hydrates small or highly charged ions too weakly, so without outer waters a reaction that neutralises charge is often too favourable by many powers of ten.", "structures": "The learned potential OrbMol-v2, with a cheap continuum and corrections from DFT, searched the number of bound waters, the donors, the protons' places, the shape and the conformation. The lowest forms were then relaxed in B3LYP-D4 by PySCF, in C-PCM water with SMD's radii, with def2-SVP on H to F, def2-TZVP on heavier atoms (less the main groups' f functions), and diffuse functions on N, chalcogens and halogens. They were ranked by their free energy in ωB97M-V, the main method, less 8 kJ/mol for each bound water, which is our estimate of its gain from outer waters. The lowest was given outer waters, as were any close second and any likely form with one or two more bound waters, which may last only among outer ones. The lowest of those was then taken, by that method and the potential's vibrations, or by DFT's own where those were in doubt. It's used in every method. The model with no outer waters uses the form from which that cluster was begun, which needn't be its own lowest. Except under its clusters, a species is described below as it is with no outer waters.", "outer_waters": "The learned potential searched about 250 arrangements of the outer waters on that form, and B3LYP-D4 relaxed the whole of the likeliest cluster in which the solute keeps its protons and ligands. Its vibrations are from one-sided differences of DFT's forces, less the potential's estimate of their anharmonic error. A solute X has the chemical potential of X(H₂O)₁₂, less that of (H₂O)₁₂ at a twelfth of the liquid's concentration. One minimum so stands for the liquid's many arrangements. Bound waters may come off as it relaxes, which leaves more than 12 outer ones, and those further ones are subtracted at water's own chemical potential. The solute's conformation isn't searched again among the waters, so it may keep an inner hydrogen bond that they would really open. A free ligand, or an ion with only water's ligands, usually has the mean of two or three independent searches. Any CCSD(T) value with outer waters is ωB97M-V's, plus what CCSD(T) changes in the reaction without them, in which each proton is for this counted as H₃O⁺ less H₂O. There is none if a species has another form among the waters.", "free_energies": "All methods share the terms for nuclear motion: a rigid rotor with B3LYP-D4's unscaled harmonic vibrations, from differences of its forces, with Grimme's free-rotor entropy for modes under about 100 cm⁻¹. Small imaginary wavenumbers, which waters' nearly free turns often give, count as real. The terms include the spin's multiplicity and the symmetry number, which for a complex and its clusters is that of its donors on the nearest ideal polyhedron, halved if it's chiral and its ligand isn't. A linear complex has the whole molecule's, if that is larger. Other forms, conformers and orbital degeneracy aren't counted. Solutes are at 1 mol/L, and water is the pure liquid.", "energies": "Final energies are single points by PySCF, in the def2-TZVPD basis with density fitting, in SMD's continuum of water at 25 °C, with SMD18's radii for Br and I and at least 2 Å for each metal. Elements past Kr have def2's scalar-relativistic core potentials, and there is no other relativity, no spin–orbit coupling and no counterpoise correction. The second continuum is C-PCM, with 1.2 times the van der Waals radii (1.32 Å for H, and at least 2.4 Å for metals) and no surface tensions. The values in a vacuum are on the same structures. There most ions with two or more negative charges don't bind their last electrons, which only the basis holds in. Open shells are unrestricted. Several fillings of the centre's open shell were tried where its levels lie close.", "water": "With outer waters, a water molecule's chemical potential is the step from (H₂O)₁₂ to (H₂O)₁₃, by the means of about 16 searches of each. Without them, it's that of one molecule in the continuum, at 55.34 mol/L.", "properties": "Charges, spins and Wiberg's bond orders are of ωB97M-V's orbitals in SMD, in intrinsic atomic orbitals that are built on the free atoms' Hartree–Fock orbitals. The frontier levels are that calculation's too, where the lowest empty one is often a diffuse state, and the dipole is about the centre of mass.", "tests": "Of 464 species that were searched again with twice the starts, 13 came out over 14 kJ/mol lower with outer waters, which is 2.5 powers of ten in a constant, and 13 as much higher. The largest fall was 25 kJ/mol. Of 925 searches of outer waters on ions that had several, 1 ended over 25 kJ/mol above their middle one, or the lower of two. Such a stray is left out, but wouldn't be noticed in a complex with a ligand, which nearly always has only one. In 189 reactions with no outer waters, ωB97M-V/def2-QZVPPD was 2.9 kJ/mol from the main method on average (4.2% of their free energies' mean size). In 189 reactions with no outer waters, ωB97M-V by Psi4 was 0.9 kJ/mol from the main method on average (1.3% of their free energies' mean size).", "runs": "The runs below include those on rival forms, whose warnings needn't apply to the forms that are used."}, "doubts": ["Some of these results are doubtful; see the notes after them."], "results": [{"model": "with 12 outer waters", "equation": "[Ru(H₂O)₆]³⁺ + C₇H₃NO₄²⁻ ⇌ [Ru(C₇H₃NO₄)(H₂O)₃]⁺ + 3 H₂O", "known_error": "Against 553 binding constants that were measured, or follow from measured constants, ωB97M-V's values with 12 outer waters were 2.5 powers of ten off on average (50% of their mean size), with a mean error of +1.8. The other methods' average misses were: PBE0-D3(BJ) 3.3, r²SCAN-D4 2.9, CCSD(T) 2.5 (on 131). Between like-charged cases that differ only in the ion or the ligand, the 2741 changes were off by 67% of their measured mean size, and 92% of the 1754 of a power of ten or more had the right sign. Within one oxidation state, the 2708 changes were off by 67% of their measured mean size, and 92% of the 1736 of a power of ten or more had the right sign. The check of ωB97M-V, whose marks were 2 powers of ten, 50% and 85%, was missed. For the 80 with a ligand that we class, like this one, as binding by three or more donors, the mean error was +6.2, with a standard deviation of 4.0. For the 22 with this case's charges, the mean error was +1.6, with a standard deviation of 1.7. For the 3 with this ligand, the mean error was +4.0. Too few have this ion to give an error for those.", "scatter": "Independent searches of one solute's outer waters scatter by about 6 kJ/mol, which here is a standard deviation of about 1.3 in the value.", "log₁₀ K of binding": {"ωB97M-V": 17.1, "PBE0-D3(BJ)": 21.1, "r²SCAN-D4": 22.5}, "agreement": "The 3 methods agree in sign, and span 5.4, or 32% of ωB97M-V's value. They share the structures and the model of the water, whose errors aren't in that spread."}, {"model": "with no outer waters", "equation": "[Ru(H₂O)₆]³⁺ + C₇H₃NO₄²⁻ ⇌ [Ru(C₇H₃NO₄)(H₂O)₃]⁺ + 3 H₂O", "known_error": "Against 553 binding constants that were measured, or follow from measured constants, ωB97M-V's values with no outer waters were 9.3 powers of ten off on average (185% of their mean size), with a mean error of +9.3. The other methods' average misses were: PBE0-D3(BJ) 10.0, r²SCAN-D4 10.1, LC-ωPBE-D3(BJ) 10.4, CCSD(T) 9.1 (on 188). Between like-charged cases that differ only in the ion or the ligand, the 2741 changes were off by 121% of their measured mean size, and 93% of the 1754 of a power of ten or more had the right sign. Within one oxidation state, the 2708 changes were off by 120% of their measured mean size, and 93% of the 1736 of a power of ten or more had the right sign. The check of ωB97M-V, whose marks were 2 powers of ten, 50% and 85%, was missed. For the 80 with a ligand that we class, like this one, as binding by three or more donors, the mean error was +16.8, with a standard deviation of 9.9. For the 22 with this case's charges, the mean error was +14.4, with a standard deviation of 6.3. For the 3 with this ligand, the mean error was +11.6. Too few have this ion to give an error for those.", "log₁₀ K of binding": {"ωB97M-V": 35.7, "PBE0-D3(BJ)": 39.0, "r²SCAN-D4": 41.0, "LC-ωPBE-D3(BJ)": 37.3}, "agreement": "The 4 methods agree in sign, and span 5.3, or 15% of ωB97M-V's value. They share the structures and the model of the water, whose errors aren't in that spread.", "in_another_continuum": {"ωB97M-V in C-PCM": 52.1}}], "free_energy's_parts_kJ_per_mol": {"ωB97M-V energy in a vacuum": -2465.4, "ωB97M-V SMD solvation": 2316.4, "B3LYP-D4 nuclear motion, with spin and symmetry": -55.1, "total with no outer waters": -204.1, "ωB97M-V change to the model with outer waters": 106.4, "total with 12 outer waters": -97.7}, "species": [{"species": "[Ru(H₂O)₆]³⁺", "spin": "doublet", "spins_tried": ["doublet"], "ωB97M-V_⟨S²⟩": 0.752, "coordination_number": 6, "shape": "octahedral", "bonds_to_the_centre": [{"donor": "H₂O", "B3LYP-D4_lengths_Å": [2.025, 2.026, 2.033, 2.034, 2.084, 2.084], "ωB97M-V_bond_orders": [0.41, 0.41, 0.41, 0.41, 0.35, 0.35]}], "ωB97M-V_charges_e": {"Ru": 1.47, "H₂O, on average": 0.26}, "ωB97M-V_spin_on_the_centre": 0.92, "most_positive_proton": {"on": "O", "ωB97M-V_charge_e": 0.459, "B3LYP-D4_bond_length_Å": 0.975}, "ωB97M-V_levels_eV": {"highest filled": -10.667, "lowest empty": -1.834}, "ωB97M-V_dipole_D": 0.03, "ωB97M-V_SMD_solvation_energy_kJ_per_mol": -1990.6, "B3LYP-D4_zero_point_energy_kJ_per_mol": 409.2, "symmetry_number": 24, "searched": {"relaxations by the learned potential": 396, "constitutions ranked by DFT": 6, "forms that DFT began to relax": 10}, "its_clusters_with_outer_waters": [{"hydrogen_bonds_given_to_the_outer_waters": 12, "hydrogen_bonds_taken_from_them": 2, "ωB97M-V_charge_on_them_e": 0.99, "B3LYP-D4_bonds_to_the_centre_Å": {"H₂O": [2.018, 2.02, 2.039, 2.05, 2.105, 2.11]}, "ωB97M-V_chemical_potential_less_that_with_no_outer_waters_kJ_per_mol": -108.7}, {"hydrogen_bonds_given_to_the_outer_waters": 12, "hydrogen_bonds_taken_from_them": 2, "ωB97M-V_charge_on_them_e": 0.98, "B3LYP-D4_bonds_to_the_centre_Å": {"H₂O": [2.026, 2.027, 2.041, 2.057, 2.096, 2.103]}, "ωB97M-V_chemical_potential_less_that_with_no_outer_waters_kJ_per_mol": -104.3}, {"hydrogen_bonds_given_to_the_outer_waters": 12, "hydrogen_bonds_taken_from_them": 2, "ωB97M-V_charge_on_them_e": 1.02, "B3LYP-D4_bonds_to_the_centre_Å": {"H₂O": [2.021, 2.027, 2.031, 2.058, 2.094, 2.121]}, "ωB97M-V_chemical_potential_less_that_with_no_outer_waters_kJ_per_mol": -104.6}]}, {"species": "C₇H₃NO₄²⁻", "spin": "singlet", "ωB97M-V_most_negative_donor's_charge_e": -0.77, "ωB97M-V_levels_eV": {"highest filled": -9.342, "lowest empty": 0.897}, "ωB97M-V_dipole_D": 13.99, "ωB97M-V_SMD_solvation_energy_kJ_per_mol": -827.9, "B3LYP-D4_zero_point_energy_kJ_per_mol": 243.1, "symmetry_number": 2, "searched": {"relaxations by the learned potential": 220, "constitutions ranked by DFT": 1, "forms that DFT began to relax": 4}, "its_clusters_with_outer_waters": [{"hydrogen_bonds_given_to_the_outer_waters": 0, "hydrogen_bonds_taken_from_them": 9, "ωB97M-V_charge_on_them_e": -0.62, "ωB97M-V_chemical_potential_less_that_with_no_outer_waters_kJ_per_mol": -27.3}, {"hydrogen_bonds_given_to_the_outer_waters": 0, "hydrogen_bonds_taken_from_them": 9, "ωB97M-V_charge_on_them_e": -0.6, "ωB97M-V_chemical_potential_less_that_with_no_outer_waters_kJ_per_mol": -18.4}, {"hydrogen_bonds_given_to_the_outer_waters": 0, "hydrogen_bonds_taken_from_them": 10, "ωB97M-V_charge_on_them_e": -0.66, "ωB97M-V_chemical_potential_less_that_with_no_outer_waters_kJ_per_mol": -28.1}]}, {"species": "[Ru(C₇H₃NO₄)(H₂O)₃]⁺", "spin": "doublet", "spins_tried": ["doublet"], "ωB97M-V_⟨S²⟩": 0.753, "coordination_number": 6, "shape": "distorted octahedral", "opposite_each_other": ["H₂O and H₂O", "H₂O and ring N of C₇H₃NO₄", "carboxyl O of C₇H₃NO₄ and carboxyl O of C₇H₃NO₄"], "bonds_to_the_centre": [{"donor": "ring N of C₇H₃NO₄", "B3LYP-D4_lengths_Å": [1.967], "ωB97M-V_bond_orders": [0.53]}, {"donor": "carboxyl O of C₇H₃NO₄", "B3LYP-D4_lengths_Å": [2.034, 2.036], "ωB97M-V_bond_orders": [0.47, 0.47]}, {"donor": "H₂O", "B3LYP-D4_lengths_Å": [2.078, 2.096, 2.116], "ωB97M-V_bond_orders": [0.35, 0.33, 0.28]}], "ωB97M-V_charges_e": {"Ru": 1.35, "C₇H₃NO₄": -0.98, "H₂O, on average": 0.21}, "ωB97M-V_spin_on_the_centre": 0.88, "most_positive_proton": {"on": "O", "ωB97M-V_charge_e": 0.452, "B3LYP-D4_bond_length_Å": 0.974}, "ωB97M-V_levels_eV": {"highest filled": -9.559, "lowest empty": -1.241}, "ωB97M-V_dipole_D": 7.29, "ωB97M-V_SMD_solvation_energy_kJ_per_mol": -409.7, "B3LYP-D4_zero_point_energy_kJ_per_mol": 454.9, "symmetry_number": 2, "searched": {"relaxations by the learned potential": 264, "constitutions ranked by DFT": 28, "forms that DFT began to relax": 9}, "other_forms": [{"form": "[Ru(C₇H₃NO₄)(H₂O)₄]⁺", "spin": "doublet", "shape": "octahedral", "donors": {"ring N of C₇H₃NO₄": 1, "carboxyl O of C₇H₃NO₄": 1, "H₂O": 4}, "free_energy_above_it_with_no_outer_waters_kJ_per_mol": {"ωB97M-V": 28.1, "PBE0-D3(BJ)": 30.1, "r²SCAN-D4": 30.1, "LC-ωPBE-D3(BJ)": 30.0}}, {"form": "[Ru(C₇H₄NO₄)(OH)(H₂O)₃]⁺", "spin": "doublet", "shape": "octahedral", "donors": {"ring N of C₇H₄NO₄": 1, "carboxyl O of C₇H₄NO₄": 1, "H₂O": 3, "OH": 1}, "the_ligands'_movable_protons_are_on": {"carboxyl O": 1}, "free_energy_above_it_with_no_outer_waters_kJ_per_mol": {"ωB97M-V": 29.2, "PBE0-D3(BJ)": 33.4, "r²SCAN-D4": 26.2, "LC-ωPBE-D3(BJ)": 37.0}}], "B3LYP-D4_harmonic_wavenumbers_cm⁻¹": "21 42 67 81 89 100 153 168 172 178 180 202 223 253 261 299 329 342 367 423 432 437 441 476 483 496 553 575 602 613 693 706 726 749 782 790 803 811 828 871 933 974 1045 1062 1104 1151 1186 1193 1272 1338 1380 1447 1511 1589 1591 1606 1629 1654 1690 1709 3217 3231 3234 3704 3713 3717 3775 3787 3793", "B3LYP-D4_atoms_Å": "Ru 0.000 0.000 0.000; N 1.592 -0.200 -1.138; C 2.045 0.881 -1.786; C 1.168 2.093 -1.572; O 0.105 1.846 -0.847; O 1.430 3.185 -2.059; C 3.198 0.786 -2.561; C 3.847 -0.452 -2.640; C 3.336 -1.565 -1.959; C 2.180 -1.402 -1.200; C 1.437 -2.450 -0.406; O 0.333 -2.004 0.140; O 1.831 -3.605 -0.314; H 3.570 1.663 -3.092; H 4.753 -0.553 -3.240; H 3.817 -2.542 -2.014; O 1.259 0.430 1.596; O -1.300 -0.478 -1.573; O -1.676 0.284 1.260; H 0.982 1.191 2.137; H -1.554 0.085 2.204; H -2.049 0.137 -1.663; H -2.501 -0.156 0.989; H 2.199 0.578 1.387; H -1.690 -1.366 -1.492", "its_clusters_with_outer_waters": [{"hydrogen_bonds_given_to_the_outer_waters": 6, "hydrogen_bonds_taken_from_them": 5, "ωB97M-V_charge_on_them_e": 0.34, "B3LYP-D4_bonds_to_the_centre_Å": {"ring N of C₇H₃NO₄": [1.948], "carboxyl O of C₇H₃NO₄": [2.055, 2.073], "H₂O": [2.028, 2.051, 2.118]}, "ωB97M-V_chemical_potential_less_that_with_no_outer_waters_kJ_per_mol": -51.2}], "the_first_cluster's_B3LYP-D4_atoms_Å": "Ru 0.000 0.000 0.000; N 0.976 -0.461 -1.621; C 1.299 0.528 -2.465; C 0.793 1.870 -2.006; O 0.127 1.848 -0.889; O 0.987 2.899 -2.662; C 2.016 0.235 -3.623; C 2.372 -1.098 -3.861; C 2.005 -2.107 -2.958; C 1.287 -1.747 -1.821; C 0.766 -2.665 -0.731; O 0.077 -2.061 0.208; O 0.972 -3.871 -0.757; H 2.284 1.032 -4.317; H 2.935 -1.356 -4.760; H 2.265 -3.151 -3.133; O 1.781 0.228 0.941; O -1.806 -0.246 -0.940; O -1.002 0.632 1.756; H 1.752 0.153 1.944; H -1.125 -0.019 2.501; H -2.219 0.615 -1.273; H -1.821 1.174 1.618; H 2.341 1.027 0.678; H -2.482 -0.672 -0.331; O -1.703 -3.068 1.956; H -1.761 -4.030 2.054; H -0.988 -2.892 1.296; O -2.841 2.508 1.169; H -3.516 2.852 1.773; H -2.133 3.195 1.122; O -1.591 4.100 -2.666; H -0.648 3.834 -2.651; H -1.650 4.833 -2.034; O -0.935 -1.155 3.704; H -1.232 -1.969 3.226; H -1.505 -1.072 4.484; O 1.634 0.062 3.578; H 0.799 -0.436 3.716; H 1.376 0.999 3.698; O 1.996 4.595 -0.530; H 1.678 4.242 -1.383; H 1.183 4.620 0.016; O -0.501 3.968 0.787; H -0.313 3.254 0.138; H -0.086 3.645 1.619; O -3.036 1.981 -1.555; H -2.509 2.705 -1.971; H -3.119 2.247 -0.613; O 3.259 2.261 0.233; H 2.805 3.115 0.014; H 3.919 2.484 0.906; O -3.529 -1.438 0.683; H -3.856 -0.807 1.342; H -2.975 -2.077 1.192; O 0.460 2.634 3.080; H -0.054 1.926 2.635; H -0.117 2.942 3.816; O -1.142 3.555 5.145; H -1.312 2.887 5.827; H -2.025 3.810 4.832"}], "notes_on_the_results": {"doubts": ["C₇H₃NO₄²⁻: In a cluster with outer waters: It has an imaginary wavenumber of 101i cm⁻¹, which was counted as real, so it may not be a minimum."]}, "run_times": ["a search by a learned potential (OrbMol-v2, with a cheap continuum), with single points by B3LYP-D4 in C-PCM water in PySCF, 3 runs (3 to 19 atoms): 18 to 195 s each on 8 vCPUs (AMD EPYC).", "relaxation of the likeliest forms by B3LYP-D4 in C-PCM water, in PySCF, 3 runs (15 to 19 atoms): 333 to 863 s each on 8 vCPUs (AMD EPYC).", "a search by a learned potential (OrbMol-v2, with a cheap continuum), with single points and forces by B3LYP-D4 in C-PCM water in PySCF (19 atoms): 160 s on 8 vCPUs (Intel Xeon).", "relaxation of the likeliest forms by B3LYP-D4 in C-PCM water, in PySCF (3 atoms): 17 s on 4 vCPUs (AMD EPYC).", "vibrations by B3LYP-D4 in C-PCM water, in PySCF (3 atoms): 5 s on 4 vCPUs (AMD EPYC).", "def2-TZVPD single points in PySCF, in four functionals in SMD water, and in ωB97M-V also in C-PCM and a vacuum, 7 runs (3 to 19 atoms): 11 to 653 s each on 4 vCPUs (AMD EPYC, Intel Xeon).", "vibrations by B3LYP-D4 in C-PCM water, in PySCF, 3 runs (15 to 25 atoms): 166 to 1,550 s each on 16 vCPUs (AMD EPYC).", "a search of outer waters by a learned potential (OrbMol-v2, with a cheap continuum), 7 runs (51 to 61 atoms): 582 to 1,561 s each on 32 vCPUs (AMD EPYC, Intel Xeon).", "relaxation with outer waters by B3LYP-D4 in C-PCM water, in PySCF, 6 runs (51 to 55 atoms): 709 to 1,567 s each on 16 vCPUs (AMD EPYC, Intel Xeon).", "vibrations with outer waters by B3LYP-D4 in C-PCM water, in PySCF, 20 runs (51 to 61 atoms): 1,477 to 4,303 s each on 32 vCPUs (AMD EPYC, Intel Xeon).", "def2-TZVPD single points in PySCF, in three functionals in SMD water, 3 runs (55 atoms): 1,145 to 2,246 s each on 16 vCPUs (AMD EPYC).", "a search by a learned potential (OrbMol-v2, with a cheap continuum), with single points by B3LYP-D4 in C-PCM water in PySCF (15 atoms): 181 s on 16 vCPUs (AMD EPYC).", "def2-TZVPD single points in PySCF, in three functionals in SMD water, 4 runs (51 to 61 atoms): 611 to 1,577 s each on 32 vCPUs (AMD EPYC).", "a search by a learned potential (OrbMol-v2, with a cheap continuum), with single points and forces by B3LYP-D4 in C-PCM water in PySCF (31 atoms): 2,011 s on 16 vCPUs (AMD EPYC).", "relaxation of the likeliest forms by B3LYP-D4 in C-PCM water, in PySCF (28 atoms): 2,699 s on 16 vCPUs (AMD EPYC).", "def2-TZVPD single points in PySCF, in four functionals in SMD water, and in ωB97M-V also in C-PCM and a vacuum, 4 runs (25 to 28 atoms): 972 to 2,169 s each on 8 vCPUs (AMD EPYC).", "vibrations by B3LYP-D4 in C-PCM water, in PySCF, 2 runs (28 atoms): 754 to 1,022 s each on 32 vCPUs (AMD EPYC).", "relaxation with outer waters by B3LYP-D4 in C-PCM water, in PySCF (61 atoms): 2,378 s on 32 vCPUs (Intel Xeon)."]}